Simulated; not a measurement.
{"formula": "GaNbS2", "space_group": "P-6m2", "property": "electric field gradients and quadrupole couplings", "method": {"name": "r²SCAN", "program": "dft", "known_error": "In our tests on 74 crystals, 83 quadrupole couplings of various elements lay typically 10% from the measured ones, and within 25% four times in five, though small ones can be far off."}, "notes": ["The gradients are for atoms at rest. Vzz is the tensor's principal value of largest size. A coupling is the size of eQVzz/h, for the isotope's tabulated quadrupole moment Q (Stone, IAEA, INDC(NDS)-0833, 2021)."], "caution": "Some of these results are doubtful; see the notes after them.", "values": {"sites": {"Ga": {"Vzz_1e21_V_per_m2": 0.88, "asymmetry": 0.0, "Vzz_axis": "along c", "isotope": "69Ga", "quadrupole_coupling_size_MHz": 3.65, "highest_NQR_line_MHz": 1.82}, "Nb": {"Vzz_1e21_V_per_m2": -3.21, "asymmetry": 0.0, "isotope": "93Nb", "quadrupole_coupling_size_MHz": 24.8, "highest_NQR_line_MHz": 4.14}, "S": {"Vzz_1e21_V_per_m2": 0.6, "asymmetry": 0.0, "isotope": "33S", "quadrupole_coupling_size_MHz": 1.01, "highest_NQR_line_MHz": 0.505}}}, "structure": {"cell": {"a": 3.348, "c": 7.627}, "sites": [["Ga", "1a", 0, 0, 0], ["Nb", "1b", 0, 0, 0.5], ["S", "2h", "1/3", "2/3", 0.2934]], "relaxed_in": "r²SCAN", "starting_structure": "a calculated one from the Alexandria database"}, "ground_state": {"method": "r²SCAN", "program": "dft", "energy_above_hull_meV_per_atom": 133, "magnetic_order": "none"}, "notes_on_the_results": {"notes": ["By Löwdin's projections, Ga's p orbital along the axis of Vzz holds 0.38 electrons, and the two across it 0.41 each on average. These counts move charge from anions to cations, so they compare only between sites with like neighbours, and to about 0.03 electron. In our tests an imbalance of under 0.2 electron followed the gradient poorly.", "At Nb and S, a coarser mesh of k-points may change the gradient by up to a quarter, or by 0.04 × 10²¹ V/m² where it is small."]}, "run_times": {"this_property": ["r²SCAN single point with electric field gradients (4 atoms, 16,335 k-points): 10 s on 16 vCPUs (AMD EPYC).", "r²SCAN single point with electric field gradients (4 atoms, 6,336 k-points): 28 s on 4 vCPUs (Intel Xeon).", "r²SCAN single point (4 atoms, 3,600 k-points): 27 s on 4 vCPUs (Intel Xeon).", "Together these used 6.3 vCPU-minutes."]}}